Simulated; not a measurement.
{"formula": "LaHfNi2Al4", "space_group": "Amm2", "property": "plasma frequency and Fermi velocity", "method": {"name": "r²SCAN", "program": "The DFT code and BoltzTraP2 26.3.1", "known_error": "In our tests on 28 metals, its plasma frequencies missed the measured ones by 13% in the median and were mostly too high, most of all in the magnets Fe and FeSn, at 1.7 and 2.6 times the measured."}, "notes": ["BoltzTraP2 interpolated the bands from 264 irreducible k-points. The sums over the Fermi surface are at 300 K, without spin–orbit coupling. The plasma frequency is Drude's, unscreened. All electrons are taken to have one mean free path λ, which isn't calculated. Correlations that make electrons heavier are left out."], "structure": {"cell": {"a": 6.834, "b": 4.095, "c": 9.908}, "sites": [["La", "2a", 0, 0, 0], ["Hf", "2b", 0.5, 0, 0.1235], ["Ni", "2a", 0, 0, 0.2795], ["Ni", "2b", 0.5, 0, 0.8551], ["Al", "4c", 0.2132, 0, 0.7128], ["Al", "4c", 0.3129, 0, 0.405]], "relaxed_in": "r²SCAN", "starting_structure": "a calculated one from the Open Quantum Materials Database"}, "values": {"plasma_frequency_eV": 3.05, "rms_fermi_velocity_1e5_m_per_s": 3.84, "resistivity_times_mean_free_path_1e-16_ohm_m2": 22.4, "lowest_plasma_frequency_eV": 2.01, "highest_plasma_frequency_eV": 3.49, "resistivity_times_mean_free_path_along_best_axis_1e-16_ohm_m2": 18.0, "resistivity_times_mean_free_path_along_worst_axis_1e-16_ohm_m2": 40.5}, "ground_state": {"method": "r²SCAN", "program": "dft", "energy_above_hull_meV_per_atom": 112, "magnetic_order": "none"}, "notes_on_the_results": {"notes": ["The plasma frequency is 3.49 eV along b, 3.42 along c and 2.01 along a, with a root mean square of 3.05. On their own k-mesh, these sums have 0.42 states per eV and atom at the Fermi level.", "The resistivity times λ is 18.0 × 10⁻¹⁶ Ω m² along c, 18.7 along b and 40.5 along a, with a harmonic mean of 22.4."]}, "run_times": {"this_property": ["r²SCAN single point with band energies (8 atoms, 320 k-points, bands at 102 k-points): 34 s on 4 vCPUs (Intel Xeon).", "r²SCAN single point with band energies, 2 runs (8 atoms, 320 k-points): 16 s (bands at 264 k-points) and 22 s (bands at 320 k-points) on 16 vCPUs (Intel Xeon).", "BoltzTraP2, band interpolation and Boltzmann transport, 2 runs (8 atoms, 6 bands): 4 s (102 irreducible k-points) and 5 s (264 irreducible k-points) on 4 vCPUs (AMD EPYC).", "Together these used 13 vCPU-minutes."]}}